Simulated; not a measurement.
{"formula": "K3Bi2PuSe6", "space_group": "C2/m", "property": "effective masses", "method": {"name": "r²SCAN+rVV10 without spin–orbit coupling or phonons, as the bare bands' conductivity masses, averaged over each edge's carriers at 300 K", "program": "The DFT code and BoltzTraP2 26.3.1"}, "notes": ["A carrier's mass is the harmonic mean over directions.", "The distance to the next band is the least at one k-point, among the states within 0.1 eV of the edge.", "A density-of-states mass is that of one band with both spins which would hold as many carriers.", "The moments are held in their order, which a real crystal may have lost at 300 K. Another order, even of nearly the same energy, can halve or double a heavy mass.", "Values are capped at 50 mₑ. A heavier mass is only rough, and the interpolation's noise can make it far too light.", "In reality an actinide's 5f bands are much changed by spin–orbit coupling and by correlation, which are left out, so the figures for any edge that is made of them are only a rough guide.", "Coordinates of k are in the reciprocal axes of the conventional cell.", "The remaining notes are on the crystal's structure and ground state.", "A partly filled 5f shell has several states in r²SCAN, and a calculation can end in one that is up to 0.1 eV per atom above the lowest, with another gap and another ranking of the magnetic orders.", "r²SCAN puts the filled 5f levels of plutonium too high and the empty ones too low, so the real gap may be much wider than r²SCAN's.", "The ground state's two gaps alone don't show whether spin–orbit coupling has inverted the bands.", "With spin–orbit coupling a gap in r²SCAN+rVV10 is usually too narrow, unless the bands are inverted, so it needn't be nearer the real one than the gap without.", "r²SCAN+rVV10 can choose the wrong magnetic order, or give one to a crystal that really has none."], "caution": "Some of these results are doubtful; see the notes after them.", "structure": {"cell": {"a": 7.415, "b": 12.823, "c": 7.973, "beta": 108.12}, "sites": [["K", "2a", 0, 0, 0], ["K", "4g", 0, 0.3314, 0], ["Bi", "4h", 0, 0.1665, 0.5], ["Pu", "2d", 0, 0.5, 0.5], ["Se", "4i", 0.239, 0, 0.7158], ["Se", "8j", 0.2371, 0.3342, 0.7131]], "relaxed_in": "r²SCAN+rVV10", "starting_structure": "a calculated one from the Alexandria database"}, "values": {"electron_mass_mₑ": 21, "electron_masses_by_direction_mₑ": {"at 3° from a": 10, "along b": 27, "at 3° from the normal to the ab plane": "over 50"}, "electron_density_of_states_mass_mₑ": 11, "effective_density_of_conduction_states_at_300_K_per_cm3": 9.6e+20, "conduction_bottom_at": "zone-boundary point k = (0.5, 0.5, −0.5)", "distance_to_the_next_conduction_band_of_its_spin_eV": 0.0, "distance_to_the_conduction_bottom_of_the_other_spin_eV": 0.44, "hole_mass_mₑ": "over 50", "hole_masses_by_direction_mₑ": {"along a": "over 50", "along b": "over 50", "normal to the ab plane": "over 50"}, "hole_density_of_states_mass_mₑ": 20, "effective_density_of_valence_states_at_300_K_per_cm3": 2.2e+21, "valence_top_at": "zone-boundary point k = (0.5, 0.5, −0.5)", "distance_to_the_next_valence_band_of_its_spin_eV": 0.15, "distance_to_the_valence_top_of_the_other_spin_eV": 0.92}, "ground_state": {"method": "r²SCAN+rVV10", "program": "dft", "energy_above_hull_meV_per_atom": 0, "magnetic_order": "ferromagnetic", "kind_of_order_is_decided_in_this_method": false}, "notes_on_the_results": {"notes": ["Spin–orbit coupling, which is left out, takes much of r²SCAN+rVV10's gap, so the real masses may be far from these, and even several times lighter.", "Electrons, whose edge lies at the zone-boundary point k = (0.5, 0.5, −0.5): 10.5 mₑ at 3° from a, 27.4 along b and 72 at 3° from the normal to the ab plane, with a harmonic mean of 20.6. Their density-of-states mass, that of one band with both spins which would hold as many carriers as all their valleys do, is 11.4 mₑ. At the edge's own wavevector, the next band of its spin lies 0.11 eV higher. Among the states within 0.1 eV of the edge, that vertical distance falls to zero. The other spin's edge lies about 0.44 eV higher.", "Holes, whose edge lies at the zone-boundary point k = (0.5, 0.5, −0.5): 390 mₑ along a, 990 along b and 11000 normal to the ab plane, with a harmonic mean of 810. Their density-of-states mass, that of one band with both spins which would hold as many carriers as all their valleys do, is 19.9 mₑ. At the edge's own wavevector, the next band of its spin lies 0.15 eV lower. Among the states within 0.1 eV of the edge, that vertical distance is no smaller. The other spin's edge lies about 0.92 eV lower.", "HSE06 puts the conduction bottom at zone-boundary point k = (0, 0, 0.5), so the electrons' masses may differ from these.", "HSE06 puts the valence top at zone-boundary point k = (0.5, 0.5, 0), so the holes' masses may differ from these.", "The gap of these bands, 1.04 eV, is well under HSE06's, 2.38, so their edges may be other states than the real ones, or have other shapes.", "The remaining notes are on the crystal's structure and ground state.", "The ground state's moments on plutonium are the spins alone, without the orbital moments that spin–orbit coupling brings. The real moments on plutonium, and their order, may be quite different, or they may vanish.", "The magnetic order is undecided, since the states that were compared may fill their orbitals differently."], "on_the_method": {"known_error": "We have no test on magnets or on bands as narrow as its electrons' and holes', whose masses depend strongly on the functional, and whose real carriers often hop as small polarons."}}, "run_times": {"this_property": ["r²SCAN+rVV10 single point with band energies, 5 runs (12 atoms, 5×5×5 k-mesh, spin-polarised): from 2.6 min (bands at 320 k-points) to 4.2 min (bands at 2 k-points) on 16 vCPUs, summing to 18 min.", "BoltzTraP2, band interpolation and Boltzmann transport (12 atoms, 8 bands, 200 irreducible k-points): 5 s on 4 vCPUs (AMD EPYC).", "Together these used 4.8 vCPU-hours."]}}